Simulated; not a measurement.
{"formula": "Sr2YSbO6", "space_group": "Fm-3m", "property": "elastic stiffness", "method": {"name": "r²SCAN, from the stresses under strains of about 1% with the atoms relaxed, at 0 K", "program": "dft", "known_error": "In our tests of r²SCAN on semiconductors and insulators without moments, the bulk modulus was typically 6% from the measured one (167 crystals), and the shear modulus 4%, mostly too high (57)."}, "notes": ["The constants are the independent ones, in Voigt's notation.", "The first three moduli are a polycrystal's, as Hill's means of Reuss's and Voigt's bounds, and they give the sound speeds and the Debye temperature. The hydrostatic bulk modulus is a single crystal's, in the limit of zero pressure. The minimum conductivity is Cahill's estimate of what vibrations alone would carry in the same solid fully disordered, at high temperature, and isn't the crystal's.", "An elastically stable crystal can still have unstable vibrations.", "The values leave out spin–orbit coupling.", "The remaining notes are on the crystal's structure and ground state.", "A real form can lie above another if it is made at high pressure or temperature. DFT can also misrank two forms, as r²SCAN puts rutile above anatase, and hcp Co above bcc.", "The gap in r²SCAN is typically 20 to 30% too narrow, by our tests."], "caution": "The crystal's structure or ground state is in some doubt; see the notes after the results.", "structure": {"cell": {"a": 8.308}, "sites": [["Sr", "8c", 0.25, 0.25, 0.25], ["Y", "4a", 0, 0, 0], ["Sb", "4b", 0.5, 0.5, 0.5], ["O", "24e", 0.2632, 0, 0]], "relaxed_in": "r²SCAN", "starting_structure": "a calculated one from the Materials Project"}, "values": {"bulk_modulus_GPa": 147, "shear_modulus_GPa": 73.3, "young_modulus_GPa": 189, "poisson_ratio": 0.29, "elastically_stable": true, "elastic_constants_GPa": {"C11": 306, "C12": 68.0, "C44": 52.4}, "density_g_per_cm3": 5.58, "hydrostatic_bulk_modulus_GPa": 147, "bulk_modulus_bounds_GPa": [147, 147], "shear_modulus_bounds_GPa": [67.6, 79.0], "universal_anisotropy_index": 0.84, "bulk_over_shear_modulus": 2.01, "young_moduli_along_x_y_z_GPa": [281, 281, 281], "linear_compressibilities_along_x_y_z_per_TPa": [2.26, 2.26, 2.26], "longitudinal_sound_speed_km_per_s": 6.62, "transverse_sound_speed_km_per_s": 3.62, "mean_sound_speed_km_per_s": 4.04, "debye_temperature_K": 495, "minimum_lattice_thermal_conductivity_W_per_m_K": 1.3}, "ground_state": {"method": "r²SCAN", "program": "dft", "energy_above_hull_meV_per_atom": 48, "magnetic_order": "none"}, "notes_on_the_results": {"notes": ["The remaining notes are on the crystal's structure and ground state.", "The crystal lies 48 meV per atom above another structure of this formula, one from the Materials Project in space group P2_1/c."]}, "run_times": {"this_property": ["r²SCAN relaxation in a fixed cell for the elastic constants, 3 runs (10 atoms, 5×5×5 k-mesh): from 5 s (1 step) to 19 s (4 steps) on 4 vCPUs, summing to 33 s."]}}